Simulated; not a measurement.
{"subject": "Diffusion of one Ru adatom on Mo(110) with Ru in a quarter of its top layer", "series": ["Adatoms on Mo(110) with Ru in a quarter of its top layer, in which the adatom changes", "Ru adatoms on Mo(110), with a solute in a quarter of its top layer, in which the solute changes"], "substrate": "The cell has Mo₆₀Ru₄ and one adatom, in 10.89 × 10.89 Å at 109°, and is 22.2 Å high. It was cut from the bcc crystal (a = 3.143 Å in r²SCAN+rVV10), with close-packed rows along x, and its lowest 32 atoms are held. The added element's arrangement is a chosen model, p(2×2), and wasn't compared with others, such as mixed, clustered or misfitted ones. The clean slab was relaxed in each semilocal method, also from one random shake, which found nothing lower by over 0.02 eV. No other reconstruction was tried, whatever the real face does.", "method": {"r²SCAN+rVV10": "Plane-wave PAW in the DFT code, with a cutoff of 450 eV (the middle of a smooth one), 3 × 3 k-points centred on Γ, Gaussian smearing of 0.15 eV extrapolated to zero, and a dipole correction. Spin is collinear, with a free moment. Each site and saddle is converged to 0.03 eV/Å on DFT's own forces, and each saddle's DFT curvature along its path is negative or nearly zero, unless a doubt says otherwise. Forces had an SCF tolerance of 1e-6 eV an atom, which is looser than the default. Each energy had the default, and the program's search for lower electronic states.", "PBEsol": "Converged in the same way at its own lattice constant (-0.4%), with a cutoff of 420 eV. Its points began at r²SCAN+rVV10's, and it had no search of its own for other sites or paths.", "RPBE": "Converged in the same way at its own lattice constant (+1.0%), with a cutoff of 420 eV. Its points began at r²SCAN+rVV10's, and it had no search of its own for other sites or paths.", "search": "The learned potential PET-MAD-S v1.6.0 and then PET-OMat-S v1.0.0, corrected to this case's 24 r²SCAN+rVV10 points, proposed the structures. From 14 unlike places it found 2 sites and traced 4 paths between sites, and 5 exchanges with one surface atom, of which DFT followed the lowest if it came within about 0.6 eV of the hops. Every energy here is DFT's, but which sites a saddle joins, and the stability of each point in other directions, rest on that corrected potential. An exchange that DFT didn't follow can still end far below the adatom's lowest site.", "left_out": "The energies have no zero-point or thermal part, and no spin–orbit coupling. The cell is neutral, and the surface has no defects but those named."}, "known_errors": ["No measurement on a strained, capped, alloyed or partly covered metal was compared. Against 87 measured barriers on flat faces, mostly of metals, r²SCAN+rVV10's median error is 26% (0.08 eV), more often too high than too low, which misses our mark of 20%. Between cases that share an adatom or a substrate and differ by over 0.1 eV, it has the right order in 169 of 186 pairs, with a mean error of 47% of the mean difference. The measurements have errors too, and those of different laboratories sometimes differ severalfold. On the 67 that all three have, the median errors are 25% in r²SCAN+rVV10, 26% in PBEsol and 19% in RPBE.", "Against 26 measured adsorption energies of metal atoms, nearly all on metals, r²SCAN+rVV10's median error is 26% (0.53 eV; always guessing the measured median gives 15%), and it binds too strongly in 21. That misses our mark of 10%.", "A harder search from other starts, begun on another potential, was made for 24 random cases of this sort. It changed none of 31 barriers by over 0.03 eV, and 2 more had a value in only one of the searches. Rearranged structures are only met by chance, and it met one over 0.1 eV below the usual search's lowest in 1 of those cases. In one its lowest site was 1.6 eV (20%) higher.", "In 15 random cases on flat metals, two more layers with a finer k-mesh and more vacuum changed barriers by a mean of 0.01 eV (2% of their mean size) and at most 0.03 eV, and adsorption energies by a mean of 0.04 eV (1% or less of their mean size) and at most 0.14 eV. In 1 case the larger cell gave no barrier. In one more the two cells' lowest sites were unlike structures, 2.8 eV apart.", "In 11 random cases on flat metals, a wider cell changed barriers by a mean of 0.01 eV (3% of their mean size) and at most 0.07 eV, and adsorption energies by a mean of 0.04 eV (1% of their mean size) and at most 0.11 eV. In one more the two cells' lowest sites were unlike structures, 1.1 eV apart."], "meanings": "An adsorption energy is from the clean slab and the free atom, and is negative where the atom binds. A barrier for hopping is the highest saddle on the lowest route that was found from the adatom's lowest site to a copy of it, less that site's energy. A structure counts as rearranged, and not as a site, if an atom of the slab has left its place, or if the adatom lies over 2 Å below where it would touch the slab from above (by covalent radii).", "energies_eV": {"barrier for hopping, in the easiest direction": {"r²SCAN+rVV10": 0.882, "PBEsol": 0.884, "RPBE": 0.815}, "adsorption energy": {"r²SCAN+rVV10": -6.242, "PBEsol": -7.21, "RPBE": -5.774}}, "agreement_between_methods": ["The barrier for hopping spans 0.069 eV among these 3 methods, or 8% of their mean size.", "The adsorption energy spans 1.436 eV among these 3 methods, or 22% of their mean size.", "They agree on the sign of each energy that more than one of them gives."], "rates_per_second": {"about": "At 25, 100, 250 and 400 °C, for crossing one copy of that saddle from the site that its barrier counts from, by transition-state theory with no tunnelling or recrossing. Every method takes r²SCAN+rVV10's prefactors, which treat the adatom alone, on a held slab, as a quantum harmonic oscillator. The prefactors haven't been checked against measurements, and an error of 0.1 eV in a barrier changes a rate 49-fold at 25 °C and 5.6-fold at 400 °C.", "hopping, in the easiest direction": {"prefactor": "1.9e12, 1.9e12, 1.9e12, 1.9e12 (from vibrations of 1.8, 3.5 and 6.9 THz at the site, and 3.5 and 6.6 THz across the saddle)", "r²SCAN+rVV10": "2.3e-3, 2.3e0, 5.9e3, 4.6e5", "PBEsol": "2.1e-3, 2.2e0, 5.7e3, 4.5e5", "RPBE": "3.1e-2, 1.8e1, 2.6e4, 1.5e6", "fastest_over_slowest": "15, 8.5, 4.6, 3.3"}}, "routes_in_r²SCAN+rVV10": {"barrier for hopping, in the easiest direction": "Routes of this height span the whole plane. On the corrected potential one of them has 2 moves, of 2.9 and 2.6 Å, and advances by (-1.8, 5.1) Å."}, "sites_and_saddles_in_r²SCAN+rVV10": {"lowest site": {"place": "a long bridge (the lattice's own site)", "nearest_neighbours_A": "2 Mo at 2.33", "height_over_the_clean_slab's_outermost_atom_A": 1.75, "most_displaced_atom_of_the_slab": "Ru, by 0.09 Å", "adatom's_Bader_charge_e": -0.5, "adatom's_Hirshfeld_moment_muB": 0.0, "change_in_the_work_function_eV": -0.29, "atoms_around_the_adatom_A": "Ru 0.00 0.00 0.00; Mo 1.06 1.22 -1.68; Mo -0.79 -1.40 -1.68; Ru -1.73 1.22 -1.80; Mo 1.95 -1.38 -1.75; Mo 0.11 -0.08 -3.88; Mo 0.16 3.76 -1.81; Mo -3.49 -1.40 -1.81"}, "saddle of the hop": {"energy_over_the_lowest_site_eV": 0.882, "place": "a short bridge", "nearest_neighbours_A": "1 Mo at 2.26, 1 Mo at 2.35", "height_over_the_clean_slab's_outermost_atom_A": 1.76, "most_displaced_atom_of_the_slab": "Mo, by 0.16 Å", "adatom's_Bader_charge_e": -0.47, "adatom's_Hirshfeld_moment_muB": 0.49, "cell's_moment_muB": 0.63, "change_in_the_work_function_eV": -0.21, "adatom's_rough_share_of_the_motion_along_the_path": 0.91, "atoms_around_the_adatom_A": "Ru 0.00 0.00 0.00; Mo -1.47 0.07 -1.72; Mo 1.50 0.11 -1.81; Mo 0.41 2.60 -1.68; Ru -0.40 -2.52 -1.82; Mo 2.25 -2.45 -1.71; Ru -2.31 2.68 -1.86; Mo 0.44 -1.18 -3.93; Mo -0.46 1.38 -3.89"}, "other site 1": {"energy_over_the_lowest_site_eV": 0.208, "place": "a long bridge (the lattice's own site)", "nearest_neighbours_A": "1 Mo at 2.38, 1 Ru at 2.41, 1 Mo at 2.64, 1 Mo at 2.65", "height_over_the_clean_slab's_outermost_atom_A": 1.56, "most_displaced_atom_of_the_slab": "Ru, by 0.31 Å", "adatom's_Bader_charge_e": -0.5, "adatom's_Hirshfeld_moment_muB": 0.0, "change_in_the_work_function_eV": -0.21, "atoms_around_the_adatom_A": "Ru 0.00 0.00 0.00; Mo -1.04 -1.47 -1.55; Ru 1.05 1.48 -1.58; Mo -1.83 1.15 -1.52; Mo 1.70 -1.34 -1.52; Mo -0.03 -0.05 -3.69; Mo -0.03 3.81 -1.56; Mo 3.60 1.24 -1.56"}}, "clean_surface": {"work_function_eV": {"r²SCAN+rVV10": 4.7, "PBEsol": 4.69, "RPBE": 4.41}, "top_layer's_d_band_centre_from_the_Fermi_level_eV": {"r²SCAN+rVV10": {"Mo": -0.28, "Ru": -1.5}}}, "free_atom": {"moment_muB": {"r²SCAN+rVV10": 4.0, "PBEsol": 4.0, "RPBE": 4.0}}, "run_times": ["r²SCAN+rVV10 relaxation of a bulk metal in the DFT code (1 atoms): 9 s on 8 vCPUs (AMD EPYC).", "r²SCAN+rVV10 relaxation of a clean slab (64 atoms): 403 s on 16 vCPUs (AMD EPYC).", "search for sites and paths on the learned potential PET-MAD-S v1.6.0 (65 atoms): 562 s on 8 vCPUs (Intel Xeon).", "r²SCAN+rVV10 single points that steer the search in the DFT code, 7 runs (65 atoms): 110 to 665 s each on 16 vCPUs (AMD EPYC, Intel Xeon, Intel Xeon 6975P-C, Intel Xeon Platinum 8488C).", "search for sites and paths on the learned potential PET-OMat-S v1.0.0, corrected to the DFT points so far, 3 runs (65 atoms): 135 to 461 s each on 8 vCPUs (AMD EPYC, Intel Xeon).", "r²SCAN+rVV10 points that settle a minimum, and its search for lower states, in the DFT code, 2 runs (65 atoms): 673 to 1,338 s each on 16 vCPUs (AMD EPYC, AMD EPYC 9755).", "r²SCAN+rVV10 points that settle a saddle, and its search for lower states, in the DFT code, 2 runs (65 atoms): 1,472 to 1,769 s each on 16 vCPUs (Intel Xeon).", "r²SCAN+rVV10 single point of a clean slab, with the search for lower states, in the DFT code (64 atoms): 627 s on 16 vCPUs (AMD EPYC).", "r²SCAN+rVV10 states of a free atom in the DFT code (1 atoms): 40 s on 8 vCPUs (AMD EPYC).", "r²SCAN+rVV10 single points for the adatom's vibrations in the DFT code, 2 runs (65 atoms): 550 to 898 s each on 16 vCPUs (Intel Xeon, Intel Xeon 6975P-C).", "PBEsol relaxation of a bulk metal in the DFT code (1 atoms): 7 s on 8 vCPUs (AMD EPYC).", "PBEsol relaxation of a clean slab, 2 runs (64 atoms): 32 to 279 s each on 16 vCPUs (AMD EPYC).", "PBEsol single point of a clean slab, with the search for lower states, in the DFT code (64 atoms): 290 s on 16 vCPUs (AMD EPYC).", "PBEsol states of a free atom in the DFT code (1 atoms): 14 s on 8 vCPUs (AMD EPYC).", "PBEsol points that settle a minimum, and its search for lower states, in the DFT code, 2 runs (65 atoms): 443 to 846 s each on 16 vCPUs (Intel Xeon).", "PBEsol points that settle a saddle, and its search for lower states, in the DFT code, 2 runs (65 atoms): 559 to 911 s each on 16 vCPUs (Intel Xeon, Intel Xeon 6975P-C).", "RPBE relaxation of a bulk metal in the DFT code (1 atoms): 7 s on 8 vCPUs (AMD EPYC).", "RPBE relaxation of a clean slab, 2 runs (64 atoms): 39 to 290 s each on 16 vCPUs (AMD EPYC).", "RPBE single point of a clean slab, with the search for lower states, in the DFT code (64 atoms): 304 s on 16 vCPUs (AMD EPYC).", "RPBE states of a free atom in the DFT code (1 atoms): 16 s on 8 vCPUs (AMD EPYC).", "RPBE points that settle a minimum, and its search for lower states, in the DFT code, 2 runs (65 atoms): 667 to 703 s each on 16 vCPUs (AMD EPYC 9755).", "RPBE points that settle a saddle, and its search for lower states, in the DFT code, 2 runs (65 atoms): 421 to 797 s each on 16 vCPUs (AMD EPYC, Intel Xeon)."]}